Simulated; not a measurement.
{"material": "amorphous SiO₂/largely crystalline HfO₂ with an oxide layer of 50% Ba and 50% Sc", "family": "dipole layers between amorphous silica and largely crystalline hafnia", "design": {"dopant": "Sc", "codopant": "Ba", "share": 50}, "added_cations_1e14_per_cm2": {"Ba": 3.63, "Sc": 3.63}, "method": "Learned potentials made this structure. NEP89 quenched the two films, and PET-MAD relaxed them, and then, with every mass set to 25 u, melted the middle of the stack at 5000 K, held it at 3200 K for 4.5 ps, cooled it to 1400 K in 9 ps and then to 100 K, and relaxed it. r²SCAN at 500 eV (PAW, Γ point, dipole correction) then relaxed it for up to 12 steps, towards 0.12 eV/Å. Atoms tagged 0 stayed where the potentials put them, and those tagged 2 moved as one body. The undoped stacks' and crystalline oxides' values were calculated beforehand in the DFT code, with the same PAW files. A threshold shift is the vacuum step of a blank, which is the same stack with a layer of HfO₂, less this stack's.", "check_against_measurements": "This method missed its check: for six elements, differences between mean shifts were 0.32 V off, where 0.25 was allowed and predicting no change gives 0.44. That supports a large change's direction, and not its size. The other quantities are unchecked. No measured shift was compared for Ba. Measured with Sc alone, in other stacks: −0.05 V for a whole film of its oxide, with fixed charge taken out (Adachi et al., ECS Transactions 11(4), 157, 2007).", "limits": "There is no silicon channel, gate metal or fixed charge, and the layer was put at the interface by hand. The potentials have no explicit long-range electrostatics. PET-MAD's energies favour large dipoles more than r²SCAN's do, so it probably exaggerates differences between layers. The slab's free faces can set its gap. The melt's height is fixed by an assumed volume for each oxide, which the added thickness mostly repeats.", "note": "This is one small glass. Its step scatters from glass to glass by 0.6 to 1.2 V, depending on the layer, so only the mean of many is a prediction. A state's shares are as the DFT code divides it among the atoms, and another division would give other shares.", "zero_of_the_shifts": "The blank only adds HfO₂ to HfO₂, which should shift nothing, yet its vacuum step lies 0.26 ± 0.05 V from that of the stack with no layer, for an unknown cause. So the zero of these shifts is unsure by about that much, and those from the blank were mostly more negative than the measured ones.", "threshold_shift_of_all_cells_V": {"mean": -0.88, "standard_error": 0.081, "cells": 128, "mean_from_the_stack_with_no_layer": -0.615}, "r2SCAN": {"vacuum_step_hafnia_less_silica_eV": -0.511, "slab_gap_eV": 3.508, "highest_filled_state_shares": {"O": 0.95, "Si": 0.03, "Hf": 0.0, "Ba": 0.01, "Sc": 0.01}, "lowest_empty_state_shares": {"O": 0.5, "Si": 0.02, "Hf": 0.14, "Ba": 0.17, "Sc": 0.18}, "threshold_shift_V": -1.038, "largest_force_left_eV_per_angstrom": 0.451, "dopants": {"Ba": {"effective_coordination_number": 4.79, "oxygen_bond_angstrom": 2.68, "share_of_its_oxygens_on_Si": 0.81, "share_of_its_oxygens_on_Hf": 0.12}, "Sc": {"effective_coordination_number": 5.28, "oxygen_bond_angstrom": 2.107, "share_of_its_oxygens_on_Si": 0.38, "share_of_its_oxygens_on_Hf": 0.62}}, "Si_O_Si_bridges": 42, "oxygens_on_one_Si": 12, "O_O_bonds": 0}, "structure_from_the_learned_potentials": {"cell_angstrom": [10.5, 10.5, 29.0], "elements": "O O Si O O O O O O O Si O O O Si Si O O Si Si O O Si Si O O Si O Si Si O Si Si Si Si Si O Si Si O Si O Si O O O O O Si O O O O O O Si O O O O O O O Si O O Si O O O O O Hf O O Hf O O O O O Hf Hf Hf O Hf O O O O Hf O O O Hf O O Hf Hf O O O O O O O Hf O O O Hf Hf Hf O O O O O O O O Hf O O O Hf Hf Hf O Hf O Hf O O Hf O O O O Hf Hf Hf O O Ba O Sc O O Sc Sc O O O Sc O O Ba O O Ba Ba", "tags": "010111010010110100001001011111000111000000000101000011110111110111111000211212212211112222212211112211211212211121122121221121121222211211221221111111111111111111", "positions_angstrom": [[8.918, 8.432, 8.227], [3.855, 9.054, 12.311], [9.775, 1.052, 6.994], [7.82, 10.038, 10.024], [9.936, 8.379, 10.51], [5.509, 0.356, 10.972], [4.837, 8.443, 7.825], [10.071, 6.51, 12.406], [6.283, 1.078, 8.441], [0.777, 1.049, 6.406], [1.553, 0.842, 12.362], [5.702, 6.305, 5.397], [1.688, 7.981, 11.451], [5.267, 6.432, 9.841], [7.134, 6.383, 6.269], [2.329, 8.56, 12.76], [3.78, 4.45, 5.142], [2.109, 9.531, 5.281], [1.842, 8.138, 6.123], [5.511, 2.351, 7.796], [1.181, 1.789, 13.556], [2.535, 3.349, 7.096], [4.111, 5.93, 5.793], [8.259, 3.495, 10.239], [6.579, 3.515, 7.573], [3.109, 0.974, 11.735], [0.184, 1.716, 9.881], [3.254, 5.616, 11.869], [0.298, 7.169, 11.177], [8.534, 8.574, 9.775], [4.159, 5.885, 7.417], [8.142, 3.76, 7.295], [2.794, 3.078, 8.665], [8.433, 2.537, 14.827], [2.078, 5.03, 10.931], [1.025, 7.011, 15.171], [8.94, 2.442, 6.694], [2.239, 0.499, 5.98], [9.228, 8.556, 6.637], [8.087, 7.658, 5.867], [5.133, 6.892, 8.26], [8.111, 5.044, 6.27], [3.501, 2.99, 5.831], [4.367, 2.756, 8.864], [4.866, 2.257, 6.321], [9.699, 2.816, 10.611], [2.849, 6.98, 5.474], [7.384, 4.734, 10.873], [3.508, 9.333, 8.155], [3.264, 0.193, 7.261], [6.653, 6.576, 7.811], [2.259, 8.384, 7.692], [7.566, 7.433, 10.372], [0.9, 5.958, 10.259], [1.533, 3.78, 11.819], [4.024, 10.226, 11.168], [0.204, 7.961, 6.179], [2.772, 4.394, 9.588], [7.223, 2.226, 10.479], [8.616, 2.353, 16.516], [6.197, 6.304, 12.423], [0.569, 0.71, 11.085], [8.663, 4.085, 8.806], [6.759, 0.74, 9.971], [3.517, 9.723, 9.718], [8.503, 1.133, 14.136], [6.579, 6.254, 10.878], [1.624, 2.129, 9.229], [9.738, 3.535, 14.612], [9.102, 10.183, 6.384], [2.8, 1.732, 5.049], [9.939, 0.973, 8.614], [10.31, 8.097, 23.525], [5.074, 10.475, 20.256], [8.564, 2.708, 20.098], [6.81, 2.849, 23.527], [10.226, 5.062, 18.131], [1.563, 4.142, 23.899], [3.31, 1.374, 22.137], [5.03, 2.709, 20.027], [10.309, 9.348, 21.941], [3.31, 2.847, 23.525], [5.024, 1.244, 18.536], [10.328, 9.103, 19.767], [10.303, 10.452, 18.17], [8.604, 6.497, 18.716], [8.56, 1.703, 23.951], [3.31, 6.624, 22.139], [6.811, 6.624, 22.139], [8.559, 9.392, 23.899], [8.561, 5.511, 22.426], [8.61, 0.017, 20.235], [10.311, 6.626, 22.135], [1.559, 1.701, 23.949], [1.554, 1.237, 18.657], [4.975, 2.25, 16.622], [10.235, 7.602, 18.314], [10.336, 3.871, 19.88], [3.31, 8.098, 23.526], [5.06, 1.701, 23.951], [1.476, 0.018, 20.265], [8.542, 7.982, 20.106], [10.31, 1.375, 22.138], [1.533, 2.689, 20.152], [5.056, 5.138, 16.673], [5.061, 6.951, 23.951], [5.235, 6.368, 18.398], [6.809, 9.347, 21.942], [10.309, 4.098, 21.945], [1.79, 7.224, 16.555], [6.825, 9.101, 19.779], [8.543, 1.278, 18.599], [6.812, 8.096, 23.526], [5.208, 7.945, 19.998], [10.325, 2.442, 18.388], [5.056, 4.142, 23.9], [8.557, 4.144, 23.901], [3.516, 7.395, 18.371], [6.81, 1.374, 22.139], [3.241, 2.354, 18.396], [8.563, 6.951, 23.951], [5.06, 0.261, 22.426], [7.13, 3.552, 14.736], [0.84, 5.397, 15.027], [3.31, 4.098, 21.941], [3.215, 3.838, 19.825], [6.812, 3.777, 19.889], [1.559, 0.262, 22.424], [5.055, 5.225, 20.081], [5.06, 5.512, 22.427], [5.06, 9.392, 23.899], [8.559, 0.263, 22.426], [6.81, 4.096, 21.943], [1.499, 5.265, 20.27], [3.438, 8.993, 19.773], [1.558, 9.392, 23.897], [2.782, 4.823, 18.085], [8.62, 5.258, 20.32], [3.31, 9.346, 21.942], [10.31, 2.848, 23.527], [1.603, 6.556, 18.42], [1.559, 5.512, 22.427], [1.559, 6.951, 23.951], [6.808, 2.411, 18.361], [4.598, 3.419, 11.96], [6.832, 10.452, 18.276], [3.339, 3.463, 16.465], [1.501, 2.492, 16.416], [1.535, 9.909, 13.166], [10.421, 3.595, 16.604], [6.438, 3.581, 16.645], [3.272, 3.859, 14.454], [3.287, 10.374, 18.295], [6.914, 7.523, 18.129], [1.33, 3.761, 13.784], [7.127, 4.958, 18.235], [1.613, 8.023, 19.902], [8.512, 6.052, 14.046], [10.178, 7.849, 15.021], [2.223, 7.608, 14.065], [4.37, 6.184, 14.222], [10.399, 10.404, 15.268]]}, "structure_after_r2SCAN": {"cell_angstrom": [10.5, 10.5, 29.0], "elements": "O O Si O O O O O O O Si O O O Si Si O O Si Si O O Si Si O O Si O Si Si O Si Si Si Si Si O Si Si O Si O Si O O O O O Si O O O O O O Si O O O O O O O Si O O Si O O O O O Hf O O Hf O O O O O Hf Hf Hf O Hf O O O O Hf O O O Hf O O Hf Hf O O O O O O O Hf O O O Hf Hf Hf O O O O O O O O Hf O O O Hf Hf Hf O Hf O Hf O O Hf O O O O Hf Hf Hf O O Ba O Sc O O Sc Sc O O O Sc O O Ba O O Ba Ba", "tags": "010111010010110100001001011111000111000000000101000011110111110111111000211212212211112222212211112211211212211121122121221121121222211211221221111111111111111111", "positions_angstrom": [[8.918, 8.432, 8.227], [3.785, 9.293, 12.342], [9.775, 1.052, 6.994], [7.812, 10.053, 10.026], [9.746, 8.258, 10.692], [5.512, 0.417, 10.978], [4.837, 8.443, 7.825], [10.613, 6.353, 12.474], [6.283, 1.078, 8.441], [0.777, 1.049, 6.406], [1.563, 1.202, 12.407], [5.702, 6.305, 5.397], [1.586, 8.423, 11.417], [5.214, 6.372, 9.799], [7.134, 6.383, 6.269], [2.211, 8.935, 12.767], [3.78, 4.45, 5.142], [2.109, 9.531, 5.281], [1.842, 8.138, 6.123], [5.511, 2.351, 7.796], [1.24, 2.273, 13.522], [2.535, 3.349, 7.096], [4.111, 5.93, 5.793], [8.266, 3.523, 10.247], [6.579, 3.515, 7.573], [3.106, 1.195, 11.692], [0.182, 1.762, 9.876], [3.351, 5.837, 11.724], [0.452, 7.264, 11.189], [8.481, 8.572, 9.766], [4.159, 5.885, 7.417], [8.142, 3.76, 7.295], [2.794, 3.078, 8.665], [8.288, 3.262, 14.838], [2.213, 5.199, 10.792], [0.851, 7.565, 15.111], [8.94, 2.442, 6.694], [2.239, 0.499, 5.98], [9.228, 8.556, 6.637], [8.087, 7.658, 5.867], [5.133, 6.892, 8.26], [8.111, 5.044, 6.27], [3.501, 2.99, 5.831], [4.367, 2.756, 8.864], [4.866, 2.257, 6.321], [9.727, 2.891, 10.603], [2.849, 6.98, 5.474], [7.428, 4.791, 10.874], [3.508, 9.333, 8.155], [3.264, 0.193, 7.261], [6.653, 6.576, 7.811], [2.259, 8.384, 7.692], [7.44, 7.464, 10.258], [1.118, 6.25, 10.123], [1.611, 4.007, 11.719], [3.985, 10.407, 11.139], [0.204, 7.961, 6.179], [2.754, 4.467, 9.45], [7.269, 2.241, 10.472], [8.42, 3.409, 16.507], [6.181, 6.422, 12.319], [0.563, 0.858, 11.164], [8.663, 4.085, 8.806], [6.759, 0.775, 9.975], [3.527, 9.804, 9.704], [8.324, 1.772, 14.368], [6.528, 6.248, 10.789], [1.626, 2.133, 9.224], [9.632, 4.16, 14.458], [9.102, 10.183, 6.384], [2.8, 1.732, 5.049], [9.939, 0.973, 8.614], [10.148, 9.24, 23.428], [4.913, 11.586, 20.168], [8.392, 3.831, 20.026], [6.648, 3.992, 23.43], [10.066, 6.135, 18.029], [1.401, 5.286, 23.802], [3.148, 2.517, 22.041], [4.883, 3.829, 19.977], [10.146, 10.492, 21.844], [3.148, 3.991, 23.428], [4.874, 2.348, 18.484], [10.156, 10.219, 19.682], [10.124, 11.534, 18.069], [8.42, 7.604, 18.61], [8.398, 2.847, 23.855], [3.148, 7.768, 22.043], [6.649, 7.767, 22.042], [8.396, 10.536, 23.802], [8.398, 6.655, 22.33], [8.452, 1.123, 20.158], [10.149, 7.77, 22.039], [1.397, 2.845, 23.853], [1.408, 2.369, 18.535], [4.826, 3.3, 16.526], [10.046, 8.725, 18.205], [10.168, 4.986, 19.792], [3.148, 9.241, 23.43], [4.897, 2.845, 23.854], [1.311, 1.122, 20.162], [8.361, 9.086, 20.003], [10.147, 2.518, 22.042], [1.384, 3.822, 20.04], [4.93, 6.155, 16.512], [4.898, 8.095, 23.854], [5.011, 7.461, 18.262], [6.647, 10.491, 21.846], [10.147, 5.242, 21.848], [1.45, 8.252, 16.428], [6.638, 10.186, 19.69], [8.374, 2.379, 18.547], [6.649, 9.24, 23.429], [5.004, 9.046, 19.887], [10.147, 3.526, 18.349], [4.894, 5.286, 23.803], [8.394, 5.287, 23.804], [3.32, 8.543, 18.214], [6.648, 2.518, 22.043], [3.122, 3.476, 18.338], [8.4, 8.095, 23.855], [4.898, 1.405, 22.33], [6.989, 4.27, 14.587], [0.792, 5.944, 15.29], [3.148, 5.241, 21.844], [3.078, 4.956, 19.752], [6.657, 4.912, 19.794], [1.396, 1.406, 22.327], [4.898, 6.356, 19.963], [4.898, 6.656, 22.33], [4.897, 10.535, 23.803], [8.396, 1.406, 22.329], [6.647, 5.24, 21.846], [1.335, 6.396, 20.162], [3.252, 10.114, 19.679], [1.396, 10.536, 23.8], [2.711, 5.966, 18.008], [8.448, 6.385, 20.218], [3.148, 10.49, 21.845], [10.148, 3.991, 23.43], [1.428, 7.654, 18.341], [1.397, 6.656, 22.33], [1.396, 8.095, 23.855], [6.633, 3.51, 18.302], [4.488, 3.574, 12.522], [6.679, 11.547, 18.193], [3.155, 4.477, 16.424], [1.362, 3.366, 16.468], [1.551, 10.31, 13.3], [10.29, 4.544, 16.526], [6.32, 4.589, 16.551], [3.068, 4.568, 14.39], [3.142, 11.495, 18.21], [6.704, 8.618, 18.054], [1.153, 4.353, 13.627], [6.98, 6.05, 18.104], [1.438, 9.13, 19.795], [8.469, 6.479, 13.621], [9.973, 8.282, 14.688], [2.082, 7.884, 13.972], [4.399, 6.829, 13.988], [10.209, 10.857, 15.371]]}, "run_times": ["melt and quench of 2 cells with the learned potential PET-MAD, 64 runs (162 atoms): 1,989 to 7,762 s each on 4 vCPUs (AMD EPYC, Intel Xeon).", "r²SCAN relaxation, 128 runs (162 atoms): 109 to 644 s each on 16 vCPUs (AMD EPYC, Intel Xeon).", "HSE06 single point, 4 runs (162 atoms): 524 to 730 s each on 16 vCPUs (AMD EPYC)."]}